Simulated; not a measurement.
{"formula": "MgCr2O4", "space_group": "Fd-3m", "property": "a calculation that gave no result", "of": "the formation energy and the cohesive energy", "method": {"name": "the RPA on formation and cohesion, starting from the crystal as relaxed in r²SCAN+U (U = 1 eV on Cr)", "program": "Our DFT code for the ground state", "in_general": "Exact exchange plus correlation in the random-phase approximation (RPA), on r²SCAN's orbitals, for the relaxed crystal, its elements and most free atoms, without vibrations. It takes metals and magnets. In our tests it missed 41 measured formation enthalpies by 0.05 eV per atom on average, and r²SCAN by 0.07. Twelve light insulators' cohesive energies were 0.1 to 0.4 eV per atom below the measurements in Goldzak et al. (2022). VASP gives the exchange and correlation energies. In a second check, our DFT code repeats them for the crystal and most elements, but no free atom. Our own scripts combine and extrapolate runs with several cutoffs, k-meshes, boxes and frozen cores."}, "notes": ["Its times may leave out other runs that it had begun."], "structure": {"origin_choice": 2, "cell": {"a": 8.346}, "sites": [["Mg", "8a", 0.125, 0.125, 0.125], ["Cr", "16d", 0.5, 0.5, 0.5], ["O", "32e", 0.261, 0.261, 0.261]], "relaxed_in": "r²SCAN+U (U = 1 eV on Cr)", "starting_structure": "a measured one from the Crystallography Open Database"}, "notes_on_the_results": {"notes": ["On the k-mesh that its cell needs, one of the RPA's runs could outlast the 20 hours on 32 vCPUs that a run is given here."]}}